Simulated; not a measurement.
{"formula": "Be", "space_group": "P6_3/mmc", "property": "the optical frequencies, with the atoms that move in each", "method": {"name": "lattice dynamics at Γ, starting from the crystal as relaxed in HSE06", "program": "our DFT code", "run_in": "HSE06", "as_run": ["Our DFT code calculated the vibrations at Γ from displacements in HSE06, for the relaxed crystal. No second code here has checked a metal's vibrations in a hybrid."], "in_general": "The harmonic frequencies at the zone centre of the primitive cell are calculated in the ground state's own method and magnetic order, for a metal or an insulator. They leave out the longitudinal shift, anharmonicity and the rest of the zone, so they can't show that a crystal is stable. Against 15 or more crystals' measurements, r²SCAN's and HSE06's highest frequency was typically 2 or 3% off, more if soft. Our DFT code gives the force constants, or VASP the forces on displaced atoms, from which our own scripts take them. The scripts impose the crystal's symmetry and the acoustic sum rule, and find the modes."}, "notes": ["Our DFT code calculated the vibrations at Γ from displacements in HSE06, for the relaxed crystal. No second code here has checked a metal's vibrations in a hybrid."], "structure": {"cell": {"a": 2.265, "c": 3.548}, "sites": [["Be", "2c", "1/3", "2/3", 0.25]], "relaxed_in": "HSE06", "starting_structure": "a measured one from the Crystallography Open Database"}, "values": {"lowest_optical_vibration_at_Γ_in_cm⁻¹": 484, "highest_vibration_at_Γ_without_the_longitudinal_shift_in_cm⁻¹": 710}, "notes_on_the_results": {"notes": ["Optical vibrations at Γ in cm⁻¹: 484 (×2), 710.", "The root mean square of all the frequencies at Γ, with the three acoustic ones as zero, is 403 cm⁻¹."]}, "run_times": {"this_calculation": ["Our DFT code, HSE06 finite-difference Γ-point phonons with their ground state (2 atoms, 15,979 k-points): 3.0 min on 32 vCPUs (Intel Xeon).", "Our DFT code, r²SCAN single point with band energies (2 atoms, 3,179 k-points, bands at 874 k-points): 2 s on 4 vCPUs (AMD EPYC).", "Together these used 95 vCPU-minutes."]}}